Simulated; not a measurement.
{"material": "Cr(110) on Al-ended Ti₂AlN(0001) (211 MAX structure)", "family": "metal films on conducting carbides and nitrides", "design": {"metal": "Cr(110)", "substrate": "Ti2AlN(0001):Al"}, "interface": "Cr(110) on Al-ended Ti₂AlN(0001) (211 MAX structure)", "metal_structure": "bcc", "model": "A clean film on a clean face, at 0 K. It is strained to a common cell with at least six of its atoms to a layer, and never to a smaller one or a multiple of that, even where the two lattices match, so it usually meets the face at many different sites. The work of adhesion is the work to part them, or twice the metal's surface energy if that is less. The contact angle follows from it by the Young–Dupré equation.", "method": "r²SCAN+rVV10 with PAW at 450 eV, in our DFT code. The learned potential PET-MAD searched for the face's reconstruction and the film's placing, and DFT relaxed the lowest that it found, with the ceramic's lower half held and the film's outer layers rigid. There is no dipole correction. Each material's crystal and surface energy, and an insulator's band edges, were calculated once beforehand, and aren't among this design's timed runs.", "check_against_measurements": {"summary": "The work of adhesion was compared with published wetting, mostly read at second hand (Samsonov 1980, Xiao 1996, Nicholas 1998, Frage 2002, and others). Nearly all is of liquid drops, whose works were divided by 0.78, the median ratio of the liquids' measured tensions to the calculated surface energies. Only six pairs on these crystals were scored, too few for a verdict. Changes between Ag, Cu, Co and Ni on TiN were 0.89 J/m² off, against 1.68 for predicting none. The one change of substrate was 2.7 J/m² off, against a single doubtful angle for Co on ZrN, so the least change is supported only for a change of metal. On TiN and TiC, Ag, Cu, Co and Sn came out 0.5 to 1.2 J/m² too high. Pairs that reacted in the laboratory or were disputed were left out, though some are allowed here, such as Co on TiC. The angle was not scored, and the height is unchecked. Those six are all on the rock salt structure. Two that were found later, Cu on Mo₂C and Ag on Ti₂SnC, were missed by 0.1 and 0.2 J/m². The second was calculated to wet fully, so its value is just twice silver's surface energy. The other structures are unchecked, as are films of Sb, Bi and compounds.", "properties": {"work of adhesion": {"bar": "missed, with an error in a change of 1.30 J/m² where at most 0.45 was allowed, on 4 independent changes where 8 were needed", "least_change_taken_as_resolved": "1.5 J/m²"}}}, "warnings": ["This face's ending names its highest atoms, or an ionic crystal's highest cation, which needn't make up its whole outer plane.", "This method makes chromium far too magnetic, with 2.4 to 2.8 μB inside test films and a lattice constant of 2.945 Å in our DFT code, and 2.7 μB and 2.950 Å for the crystal in VASP, against a measured 0.62 μB and 2.884 Å (as quoted by Harris-Lee et al. 2021, arXiv:2103.02532). Held nonmagnetic, in cells of other strains, its surface energy was a quarter higher, and its work to part about 0.1 J/m² higher on three oxides and 1.0 higher on one nitride. So its values needn't be real chromium's.", "The pair was screened for reactions by a potential with no spin, which can miss this metal's."], "caution": "Some of these results are doubtful; see the notes after them.", "work_of_adhesion_J_per_m2": 3.6, "work_to_part_J_per_m2": 3.6, "work_to_part_before_sides_relax_J_per_m2": 3.96, "work_to_part_by_PET_MAD_J_per_m2": 4.09, "given_back_as_sides_relax_J_per_m2": {"film": 0.05, "ceramic": 0.31}, "contact_angle_degrees": 81, "metal_surface_energy_J_per_m2": 3.13, "ceramic_surface_energy_mean_of_both_faces_J_per_m2": 2.55, "first_layer_above_highest_ceramic_atom_angstrom": 2.2, "first_layer_to_nearest_ceramic_atom": {"Cr–Al": {"least_angstrom": 2.53, "mean_angstrom": 2.62, "film_atoms": 12, "film_atoms_near_the_least": 12, "near_means_within_angstrom": 0.35}, "Cr–Ti": {"least_angstrom": 4.44, "mean_angstrom": 4.58, "film_atoms": 12, "film_atoms_near_the_least": 12, "near_means_within_angstrom": 0.35}, "Cr–N": {"least_angstrom": 5.59, "mean_angstrom": 5.75, "film_atoms": 12, "film_atoms_near_the_least": 12, "near_means_within_angstrom": 0.35}}, "in_the_top_angstrom_of_a_cell_of_the_bare_face": "1 Al", "area_angstrom2": 76.4, "film_principal_strains": [0.0296, 0.0088], "angle_as_laid_between_film_shortest_in_plane_bond_and_face_shortest_repeat_degrees": 19.1, "k_mesh": [5, 2, 1], "crystals": ["Ti₂AlN is indexed in P63/mmc, with a = 2.971 Å, c = 13.601 Å, as DFT relaxed it. It started from the Materials Project's entry mp-4978, which PET-MAD relaxed first."], "structure_relaxed_by_PET_MAD": {"cell_angstrom": [[4.456, 2.573, 0.0], [-7.427, 12.864, 0.0], [0.0, 0.0, 30.405]], "elements": ["Al", "Al", "Al", "Al", "Al", "Al", "Al", "Al", "Al", "Al", "Ti", "Ti", "Ti", "Ti", "Ti", "Ti", "Ti", "Ti", "Ti", "Ti", "N", "N", "N", "N", "N", "N", "N", "N", "N", "N", "Ti", "Ti", "Ti", "Ti", "Ti", "Ti", "Ti", "Ti", "Ti", "Ti", "Al", "Al", "Al", "Al", "Al", "Al", "Al", "Al", "Al", "Al", "Ti", "Ti", "Ti", "Ti", "Ti", "Ti", "Ti", "Ti", "Ti", "Ti", "N", "N", "N", "N", "N", "N", "N", "N", "N", "N", "Ti", "Ti", "Ti", "Ti", "Ti", "Ti", "Ti", "Ti", "Ti", "Ti", "Cr", "Cr", "Cr", "Cr", "Cr", "Cr", "Cr", "Cr", "Cr", "Cr", "Cr", "Cr", "Cr", "Cr", "Cr", "Cr", "Cr", "Cr", "Cr", "Cr", "Cr", "Cr", "Cr", "Cr", "Cr", "Cr", "Cr", "Cr", "Cr", "Cr", "Cr", "Cr", "Cr", "Cr", "Cr", "Cr", "Cr", "Cr", "Cr", "Cr", "Cr", "Cr", "Cr", "Cr", "Cr", "Cr", "Cr", "Cr"], "positions_angstrom": [[-1.493, 10.884, 16.916], [-4.229, 11.682, 16.884], [-0.389, 8.46, 16.909], [-3.231, 8.685, 16.896], [1.713, 6.536, 16.884], [-0.756, 5.714, 16.904], [2.711, 3.539, 16.896], [-0.007, 3.165, 16.916], [-2.241, 13.433, 16.904], [1.096, 0.742, 16.909], [-4.499, 9.456, 14.613], [-2.932, 12.003, 14.553], [-2.972, 6.837, 14.644], [-1.522, 9.413, 14.581], [-1.446, 4.284, 14.553], [0.023, 6.879, 14.569], [-0.037, 1.695, 14.581], [1.442, 4.31, 14.613], [-5.919, 12.025, 14.569], [2.97, 1.691, 14.644], [-5.939, 10.302, 13.389], [-4.444, 12.87, 13.417], [-4.456, 7.714, 13.466], [-2.986, 10.283, 13.42], [-2.959, 5.152, 13.417], [-1.5, 7.707, 13.433], [-1.501, 2.564, 13.42], [0.002, 5.156, 13.389], [-0.015, -0.011, 13.433], [1.486, 2.568, 13.466], [-1.477, 11.135, 12.266], [-4.452, 11.147, 12.262], [-0.004, 8.582, 12.277], [-2.985, 8.564, 12.28], [1.49, 6.001, 12.262], [-1.492, 6.011, 12.268], [2.957, 3.418, 12.28], [0.008, 3.416, 12.266], [-2.978, 13.729, 12.268], [1.481, 0.863, 12.277], [-4.456, 9.434, 10.035], [-2.971, 12.007, 10.035], [-2.971, 6.861, 10.035], [-1.485, 9.434, 10.035], [-1.485, 4.288, 10.035], [0.0, 6.861, 10.035], [0.0, 1.715, 10.035], [1.486, 4.288, 10.035], [-5.942, 12.007, 10.035], [2.971, 1.715, 10.035], [-1.487, 11.151, 7.791], [-4.458, 11.151, 7.791], [-0.002, 8.578, 7.791], [-2.973, 8.578, 7.791], [1.484, 6.005, 7.791], [-1.487, 6.005, 7.791], [2.969, 3.432, 7.791], [-0.002, 3.432, 7.791], [-2.973, 13.724, 7.791], [1.484, 0.859, 7.791], [-1.488, 12.866, 6.629], [-4.459, 12.866, 6.629], [-0.002, 10.294, 6.629], [-2.973, 10.294, 6.629], [1.483, 7.721, 6.629], [-1.488, 7.721, 6.629], [2.969, 5.148, 6.629], [-0.002, 5.148, 6.629], [4.454, 2.575, 6.629], [1.483, 2.575, 6.629], [-4.458, 9.436, 5.5], [-2.973, 12.009, 5.5], [-2.973, 6.863, 5.5], [-1.487, 9.436, 5.5], [-1.487, 4.29, 5.5], [-0.002, 6.863, 5.5], [-0.002, 1.717, 5.5], [1.484, 4.29, 5.5], [-5.944, 12.009, 5.5], [2.969, 1.717, 5.5], [-2.077, 8.938, 19.034], [0.5, 7.519, 19.041], [-0.461, 12.676, 18.899], [-5.942, 15.333, 18.998], [-3.312, 14.092, 19.034], [-4.228, 19.244, 18.999], [-0.001, 10.187, 18.998], [-1.827, 6.373, 19.035], [-2.742, 11.525, 18.999], [-3.562, 16.657, 19.034], [-5.442, 12.665, 19.041], [-6.403, 17.821, 18.899], [-1.35, 10.848, 20.915], [1.371, 9.543, 20.887], [-4.084, 12.081, 20.889], [-5.056, 17.264, 20.888], [-2.321, 15.971, 20.913], [-7.798, 18.528, 20.907], [-0.835, 8.252, 20.913], [-5.57, 19.8, 20.889], [-3.571, 9.546, 20.888], [-4.571, 14.689, 20.887], [-1.856, 13.382, 20.907], [-7.292, 15.993, 20.915], [-2.215, 8.893, 22.822], [0.508, 7.607, 22.822], [-0.482, 12.752, 22.822], [-5.929, 15.325, 22.822], [-3.206, 14.039, 22.822], [-4.196, 19.185, 22.822], [0.013, 10.18, 22.823], [-1.72, 6.32, 22.823], [-2.71, 11.466, 22.823], [-3.701, 16.612, 22.823], [-5.434, 12.752, 22.823], [-6.424, 17.898, 22.823], [-1.349, 10.823, 24.905], [1.374, 9.536, 24.905], [-4.072, 12.109, 24.905], [-5.063, 17.255, 24.905], [-2.339, 15.969, 24.905], [-7.786, 18.542, 24.905], [-0.854, 8.25, 24.905], [-5.558, 19.828, 24.905], [-3.577, 9.536, 24.905], [-4.567, 14.682, 24.905], [-1.844, 13.396, 24.905], [-7.291, 15.969, 24.905]]}, "structure_relaxed_by_DFT": {"cell_angstrom": [[4.456, 2.573, 0.0], [-7.427, 12.864, 0.0], [0.0, 0.0, 30.405]], "elements": ["Al", "Al", "Al", "Al", "Al", "Al", "Al", "Al", "Al", "Al", "Ti", "Ti", "Ti", "Ti", "Ti", "Ti", "Ti", "Ti", "Ti", "Ti", "N", "N", "N", "N", "N", "N", "N", "N", "N", "N", "Ti", "Ti", "Ti", "Ti", "Ti", "Ti", "Ti", "Ti", "Ti", "Ti", "Al", "Al", "Al", "Al", "Al", "Al", "Al", "Al", "Al", "Al", "Ti", "Ti", "Ti", "Ti", "Ti", "Ti", "Ti", "Ti", "Ti", "Ti", "N", "N", "N", "N", "N", "N", "N", "N", "N", "N", "Ti", "Ti", "Ti", "Ti", "Ti", "Ti", "Ti", "Ti", "Ti", "Ti", "Cr", "Cr", "Cr", "Cr", "Cr", "Cr", "Cr", "Cr", "Cr", "Cr", "Cr", "Cr", "Cr", "Cr", "Cr", "Cr", "Cr", "Cr", "Cr", "Cr", "Cr", "Cr", "Cr", "Cr", "Cr", "Cr", "Cr", "Cr", "Cr", "Cr", "Cr", "Cr", "Cr", "Cr", "Cr", "Cr", "Cr", "Cr", "Cr", "Cr", "Cr", "Cr", "Cr", "Cr", "Cr", "Cr", "Cr", "Cr"], "positions_angstrom": [[-1.453, 10.915, 16.854], [-4.269, 11.54, 16.816], [-0.405, 8.42, 16.872], [-3.2, 8.728, 16.843], [1.672, 6.396, 16.816], [-0.876, 5.688, 16.834], [2.742, 3.582, 16.843], [0.032, 3.197, 16.854], [-2.361, 13.406, 16.834], [1.08, 0.702, 16.872], [-4.505, 9.458, 14.615], [-2.942, 11.988, 14.555], [-2.968, 6.833, 14.68], [-1.52, 9.414, 14.586], [-1.457, 4.269, 14.555], [0.013, 6.878, 14.574], [-0.035, 1.695, 14.585], [1.437, 4.312, 14.615], [-5.929, 12.024, 14.574], [2.974, 1.687, 14.68], [-5.946, 10.301, 13.399], [-4.448, 12.872, 13.429], [-4.458, 7.711, 13.47], [-2.987, 10.278, 13.421], [-2.963, 5.153, 13.429], [-1.504, 7.706, 13.442], [-1.501, 2.56, 13.421], [-0.004, 5.155, 13.399], [-0.018, -0.012, 13.442], [1.484, 2.565, 13.469], [-1.48, 11.14, 12.259], [-4.456, 11.148, 12.255], [-0.002, 8.581, 12.276], [-2.985, 8.562, 12.277], [1.486, 6.002, 12.256], [-1.496, 6.012, 12.264], [2.958, 3.416, 12.277], [0.006, 3.422, 12.258], [-2.982, 13.731, 12.264], [1.484, 0.862, 12.275], [-4.456, 9.434, 10.035], [-2.971, 12.007, 10.035], [-2.971, 6.861, 10.035], [-1.485, 9.434, 10.035], [-1.485, 4.288, 10.035], [0.0, 6.861, 10.035], [0.0, 1.715, 10.035], [1.486, 4.288, 10.035], [-5.942, 12.007, 10.035], [2.971, 1.715, 10.035], [-1.487, 11.151, 7.791], [-4.458, 11.151, 7.791], [-0.002, 8.578, 7.791], [-2.973, 8.578, 7.791], [1.484, 6.005, 7.791], [-1.487, 6.005, 7.791], [2.969, 3.432, 7.791], [-0.002, 3.432, 7.791], [-2.973, 13.724, 7.791], [1.484, 0.859, 7.791], [-1.488, 12.866, 6.629], [-4.459, 12.866, 6.629], [-0.002, 10.294, 6.629], [-2.973, 10.294, 6.629], [1.483, 7.721, 6.629], [-1.488, 7.721, 6.629], [2.969, 5.148, 6.629], [-0.002, 5.148, 6.629], [4.454, 2.575, 6.629], [1.483, 2.575, 6.629], [-4.458, 9.436, 5.5], [-2.973, 12.009, 5.5], [-2.973, 6.863, 5.5], [-1.487, 9.436, 5.5], [-1.487, 4.29, 5.5], [-0.002, 6.863, 5.5], [-0.002, 1.717, 5.5], [1.484, 4.29, 5.5], [-5.944, 12.009, 5.5], [2.969, 1.717, 5.5], [-2.113, 8.96, 19.118], [0.523, 7.536, 19.104], [-0.463, 12.688, 18.982], [-5.844, 15.313, 19.056], [-3.234, 14.088, 19.139], [-4.211, 19.237, 19.062], [0.098, 10.167, 19.056], [-1.748, 6.37, 19.139], [-2.726, 11.518, 19.062], [-3.599, 16.678, 19.119], [-5.418, 12.681, 19.104], [-6.404, 17.834, 18.982], [-1.312, 10.842, 21.16], [1.396, 9.549, 21.178], [-4.056, 12.097, 21.166], [-5.033, 17.267, 21.149], [-2.305, 15.982, 21.18], [-7.764, 18.531, 21.165], [-0.819, 8.263, 21.18], [-5.541, 19.816, 21.166], [-3.548, 9.548, 21.149], [-4.546, 14.695, 21.178], [-1.822, 13.386, 21.165], [-7.254, 15.988, 21.16], [-2.19, 8.899, 23.252], [0.533, 7.612, 23.252], [-0.457, 12.758, 23.252], [-5.904, 15.331, 23.252], [-3.181, 14.044, 23.252], [-4.171, 19.19, 23.252], [0.038, 10.185, 23.253], [-1.695, 6.326, 23.253], [-2.686, 11.472, 23.253], [-3.676, 16.617, 23.253], [-5.409, 12.758, 23.253], [-6.399, 17.904, 23.253], [-1.324, 10.828, 25.335], [1.399, 9.542, 25.335], [-4.047, 12.115, 25.335], [-5.038, 17.26, 25.335], [-2.314, 15.974, 25.335], [-7.761, 18.547, 25.335], [-0.829, 8.255, 25.335], [-5.533, 19.833, 25.335], [-3.552, 9.542, 25.335], [-4.542, 14.688, 25.335], [-1.819, 13.401, 25.335], [-7.266, 15.974, 25.335]]}, "notes_on_the_results": {"warnings": ["Some of the ceramic's atoms have moments in the joined cell, so its bare slab was relaxed with spin too, from those moments. That lowered it by 0.08 J/m², with moments that ended at up to 0.33 μB. The work to part allows for this, though only roughly, since the two cells' moments needn't be arranged alike. The ceramic's surface energy doesn't."]}, "run_times": ["search of a film's placings with PET-MAD (128 atoms): 115 s on 16 vCPUs (AMD EPYC).", "r²SCAN+rVV10 relaxation of a slab in our DFT code (128 atoms): 2,052 s on 60 vCPUs (AMD EPYC).", "r²SCAN+rVV10 relaxation of a slab in our DFT code, 7 runs (48 to 80 atoms): 41 to 1,554 s each on 16 vCPUs (AMD EPYC, Intel Xeon)."]}